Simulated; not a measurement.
{"formula": "TaAg2Au8", "space_group": "Immm", "property": "Bader charges", "method": {"name": "r²SCAN, with Bader's analysis of the density", "program": "our DFT code", "known_error": "In our tests on over 100 crystals, our DFT code's and VASP's mean charges of an element differed by 0.01 e in the median, and by about 0.3 e at most, in perchlorates, where our DFT code's match a calculation with all the electrons."}, "notes": ["Sites are numbered by element in the order of the structure's list, and are given only where an element's atoms differ by 0.05 e or more.", "A Bader charge is not an oxidation state: in a salt it's usually smaller, and in an alloy it also counts how the atoms share the space.", "Our own script averages the atoms' charges, and gives any maximum of the density on a bond between two like atoms of a non-metal or metalloid to those atoms.", "Electrons between the atoms, as in an electride, count as an atom's unless the density has a maximum there.", "The values leave out spin–orbit coupling."], "values": {"mean_charges_e": {"Ta": 1.71, "Ag": 0.25, "Au": -0.28}, "charges_of_unlike_sites_e": {"Au1": -0.33, "Au2": -0.33, "Au3": -0.22}, "mean_basin_volumes_Å3": {"Ta": 13.0, "Ag": 18.4, "Au": 19.0}}, "structure": {"cell": {"a": 4.039, "b": 8.654, "c": 11.559}, "sites": [["Ta", "2a", 0, 0, 0], ["Ag", "4i", 0, 0, 0.36], ["Au", "4h", 0, 0.267, 0.5], ["Au", "4j", 0.5, 0, 0.1755], ["Au", "8l", 0, 0.2465, 0.1642]], "relaxed_in": "r²SCAN", "starting_structure": "a calculated one from the Alexandria database"}, "ground_state": {"method": "r²SCAN", "program": "our DFT code", "energy_above_hull_meV_per_atom": 98, "magnetic_order": "none"}, "run_times": {"this_property": ["Our DFT code, r²SCAN single point with Bader charges (11 atoms, 432 k-points): 57 s on 4 vCPUs (Intel Xeon)."]}}